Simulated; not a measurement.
{"formula": "WMo3Se2S6", "space_group": "P-6m2", "property": "spin–orbit splittings at the band edges", "method": {"name": "r²SCAN with spin–orbit coupling", "program": "dft", "known_error": "In our tests on 11 semiconductors with no atom heavier than tellurium, r²SCAN's split-off energies were typically 5% under the measured ones (in Carrier and Wei, arXiv:cond-mat/0403409), while its gaps are usually too narrow, and its spin splittings have had only one test against measurement (Sakano et al., arXiv:1205.3005)."}, "notes": ["The bands, and so the gap, were made self-consistent with spin–orbit coupling, with no atom moved.", "The remaining notes are on the crystal's structure and ground state.", "With spin–orbit coupling a gap in r²SCAN+rVV10 is usually too narrow, so it needn't be nearer the real one than the gap without."], "caution": "The crystal's structure or ground state is in some doubt; see the notes after the results.", "structure": {"cell": {"a": 3.205, "c": 25.216}, "sites": [["W", "1a", 0, 0, 0], ["Mo", "1b", 0, 0, 0.5], ["Mo", "2h", "1/3", "2/3", 0.2545], ["Se", "2h", "1/3", "2/3", 0.0674], ["S", "2g", 0, 0, 0.1932], ["S", "2g", 0, 0, 0.3158], ["S", "2h", "1/3", "2/3", 0.4387]], "relaxed_in": "r²SCAN+rVV10", "starting_structure": "a calculated one from the Alexandria database"}, "values": {"r²SCAN_gap_without_the_coupling_eV": 0.79, "r²SCAN_gap_with_the_coupling_eV": 0.56, "valence_top_at": "K", "conduction_bottom_at": "K", "valence_spin_splitting_meV": 430, "conduction_spin_splitting_meV": 2}, "ground_state": {"method": "r²SCAN+rVV10", "program": "dft", "energy_above_hull_meV_per_atom": 26, "magnetic_order": "none"}, "notes_on_the_results": {"notes": ["Without the coupling, the conduction edge at K has three levels within 1.8 meV. With it, the second pair of levels there lies 1.9 meV higher than the first, and the third 3.8 meV higher. The closest fit to one threefold level has a split-off energy of 2.8 meV. That doesn't count as a value, since unrelated levels can fit so small an energy by chance.", "Without the coupling, the valence edge isn't a threefold level that lies clear of the other bands, so it gets no split-off energy.", "Spins at the valence edge: the band's two branches lie 428 meV apart, with their spins along [0 0 1]. The edge is a valley away from the k-points at which time reversal makes them meet, so it has no linear coefficient.", "Spins at the conduction edge: the next level's spin isn't opposed to the edge's. The edge and the nearest level with an opposed spin lie 1.9 meV apart. The edge is a valley away from the k-points at which time reversal makes them meet, so it has no linear coefficient.", "The remaining notes are on the crystal's structure and ground state.", "The crystal's relaxation began in space group P3m1 with 12 atoms in the primitive cell, and ended within 0.03 Å of the higher symmetry of space group P-6m2.", "Another structure of this formula, one from the Materials Project in space group P3m1, lies 16 meV per atom below the crystal.", "At its size, the gap in r²SCAN+rVV10 is typically 20 to 40% too narrow, by our tests, and can be under half the real one."]}, "run_times": {"this_property": ["r²SCAN single point, 2 runs (12 atoms): 8 s (49 k-points) and 17 s (288 k-points) on 4 vCPUs (AMD EPYC).", "r²SCAN single point with band energies (12 atoms, 200 k-points, bands at 91 k-points): 13 s on 16 vCPUs (AMD EPYC).", "r²SCAN single point with band energies (12 atoms, 200 k-points, bands at 10 k-points): 19 s on 4 vCPUs (AMD EPYC).", "r²SCAN+SOC single point with band energies (12 atoms, 162 k-points, with a search for the band edges over many further k-points): 31 s on 16 vCPUs (AMD EPYC).", "Together these used 15 vCPU-minutes."]}}